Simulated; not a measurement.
{"title": "H₂(g) + C₂H₅* → H* + C₂H₆(g), at a surface Al atom on AlN(11-20)", "sort": "exchange with a surface group", "process": "epitaxy on AlN from the vapour, or its doping, pretreatment or contamination", "equation": "H₂(g) + C₂H₅* → H* + C₂H₆(g)", "surface": "AlN(11-20): the unreconstructed a-plane. It is clean but for the reacting site. The site is two bonded surface atoms (Al and N), of which the first bears C₂H₅ and the second H. The step takes place at the first of those two atoms. In the equation, * marks a group on the surface.", "molecules": ["hydrogen"], "series": [{"series": "exchange with a surface group, as the reaction changes (crystal: AlN; face: (11-20); cover of the other sites: none; other atom's group: H; at a surface Al atom)", "what_changes": "the reaction", "here": "H₂(g) + C₂H₅* → H* + C₂H₆(g)"}, {"series": "exchange with a surface group, as the crystal changes (reaction: H₂(g) + C₂H₅* → H* + C₂H₆(g); face: (11-20); cover of the other sites: none; other atom's group: H)", "what_changes": "the crystal", "here": "AlN, at a surface Al atom"}, {"series": "exchange with a surface group, as the face changes (reaction: H₂(g) + C₂H₅* → H* + C₂H₆(g); crystal: AlN; cover of the other sites: none; other atom's group: H; at a surface Al atom)", "what_changes": "the face", "here": "(11-20)"}], "method": {"slab": "The slab has 5 atomic layers, and was built at the bulk's r²SCAN+rVV10 lattice constants. Its lowest layer is held, as is the underside's ending of H. The top's reconstruction and cover were chosen, and weren't tested against others. For this record DFT relaxed all but the 32 held atoms of the slab's 104 (Al₄₀C₂H₂₂N₄₀), in a periodic cell of 10.75 by 9.95 Å at 90° (1.07 nm²) that is 25 Å high. Any DFT that went into making the slab beforehand, as for its lattice constants, was done in our DFT code, another plane-wave PAW code.", "dft": "Plane-wave PAW DFT in VASP 6.6.1, with a cutoff of 500 eV, a 2×2 mesh of k-points shifted from Γ by 0.5 and 0.5 of a step, Gaussian smearing of 0.02 eV and a dipole correction. Each gas is one molecule in a box, at the same cutoff. The PAW datasets are VASP's Al, C_GW_new, H_GW and N_GW_new, whose projectors are applied in real space on slabs. Structures were converged on r²SCAN+rVV10's own forces, to 0.03 eV/Å unless a doubt says otherwise, by our optimiser, in which a learned potential only chooses the next point, or for some of this step's minima by a preconditioned L-BFGS on DFT's forces alone. Each energy is then a single point from a fresh start, with its total moment held at a whole number. Where a closed shell on a slab had orbitals that polarise easily, or a narrow gap, a start with opposed moments was tried too, and a triplet if that won, if the gap was narrow or, in r²SCAN+rVV10, if one atom had filled and empty levels close together. A molecule with a small gap was tried at other total moments. Other methods began from r²SCAN+rVV10's moments, and on a slab kept an open shell's total. The lowest state is given, and that search can miss a lower one. The values in HSE06-D3(BJ), rev-vdW-DF2 and RPBE are such single points on r²SCAN+rVV10's structures, and not those methods' own minima or saddles. RPBE has no dispersion term, so can put a state that dispersion binds, as it does a large adsorbed molecule, far too high. Short launches in RPBE start each run, seed its spins, and print the charges of r²SCAN+rVV10's orbitals, which they then hold still. Their energies and forces, of which VASP can warn, aren't used.", "search": "Paths were searched with the potential PET-MAD (PET-MAD-S 1.6, learned from r²SCAN without spin), with D3(BJ) added. From 1 choice of reacting atoms it relaxed 284 poses with the bonds half made, tried to climb from 2 of them to saddles, and drove the bonds from 30 other starts, and found 32 paths, repeats included. One of the lowest paths was then tried in DFT. A path, or another reaction altogether, may exist. For the adsorbed gas, DFT also began from a like step's form, with this step's elements put in and relaxed on a learned potential.", "zero_point_terms": "They are harmonic, from the vibrations of 14 atoms at and around the reacting bonds, with all the others held. Each is for r²SCAN+rVV10's own states, and needn't suit a method whose value is between others. DFT's are from central differences of 0.03 Å, which soften the turning of an X–H, so that a free H₂'s or HF's reads up to about 200i cm⁻¹. "}, "known_errors": ["This sort of step hasn't been checked against measurements. Where 17 of our saddles' energies from the gas were set against experiments, mostly for small molecules on silicon and metals, r²SCAN+rVV10 was off by 0.38 eV on average (70% of their mean size), and too low in 16. On the same structures the error was 0.30 eV (55%) in rev-vdW-DF2, 0.28 eV (51%) in RPBE. These checks, and any counts of repeated searches, are from calculations in our DFT code, another code. On our DFT code's structures for 81 cases, VASP's barriers and energies differed from that code's by a mean 0.016 eV in r²SCAN+rVV10 (1.4% of their mean size), by 0.009 eV or less in HSE06-D3(BJ) and RPBE (under 1%), and by 0.031 eV in rev-vdW-DF2 (3%). In the 38 quickest of 64 cases that were repeated whole, r²SCAN+rVV10's values differed by a median 0.013 eV (1%). But three of those searches ended with another path or site, and had values up to fourfold, or 1.5 eV, apart.", "In 94 random steps of this kind, a second search with two to four times the tries found a path more than 0.1 eV lower, or one with no barrier, in 6, where barriers averaged 1.0 eV. Six slower ones hadn't ended, and neither search can find a mechanism that wasn't among its routes.", "In our DFT code, a finer k-mesh moved barriers and reaction energies by under 0.01 eV on average (under 1%), and by 0.17 eV at most.", "Energies are electronic ones, extrapolated to no smearing, with no zero-point, thermal or entropy terms and no spin–orbit coupling. They hold for this slab and coverage, and the slab's size wasn't varied for this case."], "reacting_bonds": {"where_the_product's_search_began": "the molecule's H atom bonds to the surface group's C atom, and the rest of the molecule stays on the surface", "bonds_to_form": ["H106–C98"], "bonds_to_break": ["H105–H106", "Al10–C98"], "pairs_that_the_search_drew_together": ["H105–Al10"]}, "outcome": "No path for this step was found, so the barrier is unknown. One search ended thus: “The path has a hump, at which no saddle was found.” The product is the lowest that a separate search with the potential found, relaxed by DFT.", "values": [{"quantity": "barrier", "definition": "No path was found.", "eV": null}, {"quantity": "adsorption energy", "definition": "The energy of the adsorbed complex less that of the reactants apart. It's negative where the gas binds, before it reacts. Only places near the reacting sites were searched.", "eV": {"r²SCAN+rVV10": -0.29, "HSE06-D3(BJ)": -0.31, "rev-vdW-DF2": -0.22, "RPBE": -0.02}, "agreement": "The slab's 3 methods with dispersion agree on the sign, and span 0.09 eV, or 31% of r²SCAN+rVV10's value.", "zero_point_term_to_add_eV": {"r²SCAN+rVV10": 0.13}}, {"quantity": "reaction energy", "definition": "The energy of the products apart less that of the reactants apart. It's negative where the step releases energy.", "eV": {"r²SCAN+rVV10": -0.2, "HSE06-D3(BJ)": -0.2, "rev-vdW-DF2": -0.18, "RPBE": -0.6}, "agreement": "The slab's 3 methods with dispersion agree on the sign, and span 0.02 eV, or 10% of r²SCAN+rVV10's value. RPBE, without dispersion, has the same sign as r²SCAN+rVV10.", "zero_point_term_to_add_eV": {"r²SCAN+rVV10": 0.2}}], "notes": ["HSE06-D3(BJ)'s exact exchange is on VASP's coarser grid (PRECFOCK = Fast). "], "states": {"about": "All of these are r²SCAN+rVV10's, unless a key names another method. An atom's number is its place in the cell, and a bonded neighbour is any atom within about 1.3 times the sum of the covalent radii, which at a saddle can be a mere contact. Energies count from the surface before the step, with any arriving gas far away. Stiff vibrations are the harmonic ones above 1300 cm⁻¹, of the atoms around the reacting bonds alone. A slab's gap and edges are those of the whole thin slab at its k-points, surface states and underside included, so they aren't the material's own. Those points omit Γ, so they can overstate even the slab's gap, and serve only to compare states. Where a molecule has no bound empty level, its LUMO is a state of its box. The dipole is the whole cell's, and is positive where its positive end is on top. Bader's charges are from VASP's smooth valence density, in basins that critic2 found, and in tests lay up to 0.23 e from those of our DFT code (about 6% of Si's, and 10% of H's). ", "in_order": [{"state": "the surface before the step", "is": "a minimum", "lengths_Å": {"Al10–C98": 1.98}, "bonded_neighbours_Å": {"Al10": "N12 1.83, N24 1.94, N7 2.00, C98 1.98", "C98": "H104 1.10, H103 1.10, C99 1.53, Al10 1.98"}, "bader_charges_e": {"Al10": 2.37, "C98": -0.54}, "gap_eV": {"r²SCAN+rVV10": 3.28, "HSE06-D3(BJ)": 4.04}, "band_edges_from_the_vacuum_eV": {"r²SCAN+rVV10": {"highest_filled": -5.6, "lowest_empty": -2.32}, "HSE06-D3(BJ)": {"highest_filled": -6.12, "lowest_empty": -2.08}}, "dipole_e_Å": 0.69}, {"state": "the arriving gas", "is": "a molecule of H₂", "lengths_Å": {"H105–H106": 0.74}, "stiff_vibrations_per_cm": [4395], "bonded_neighbours_Å": {"H105": "H106 0.74", "H106": "H105 0.74"}, "bader_charges_e": {"H105": 0.0, "H106": 0.0}, "homo_lumo_gap_eV": {"r²SCAN+rVV10": 10.86, "HSE06-D3(BJ)": 11.46}}, {"state": "the adsorbed complex", "is": "a minimum off the path, the lowest that was found with the gas whole, which may lie at another site", "energy_eV": -0.29, "lengths_Å": {"H105–H106": 0.77, "H105–Al2": 2.04, "H106–Al2": 2.06}, "bonded_neighbours_Å": {"Al2": "N4 1.79, N15 1.81, N32 1.86", "H105": "H106 0.77", "H106": "H105 0.77"}, "bader_charges_e": {"Al2": 2.38, "H105": -0.1, "H106": 0.05, "sum over the atoms from the gas": -0.04}, "gap_eV": {"r²SCAN+rVV10": 3.36, "HSE06-D3(BJ)": 4.12}, "dipole_e_Å": 0.78}, {"state": "the surface after the step", "is": "a minimum", "lengths_Å": {"H105–Al10": 1.59}, "stiff_vibrations_per_cm": [1890, 3440], "bonded_neighbours_Å": {"Al10": "H105 1.59, N12 1.83, N24 1.93, N7 2.00", "H105": "Al10 1.59"}, "bader_charges_e": {"Al10": 2.35, "H105": -0.74}, "gap_eV": {"r²SCAN+rVV10": 3.43, "HSE06-D3(BJ)": 4.17}, "band_edges_from_the_vacuum_eV": {"r²SCAN+rVV10": {"highest_filled": -5.75, "lowest_empty": -2.32}, "HSE06-D3(BJ)": {"highest_filled": -6.23, "lowest_empty": -2.06}}, "dipole_e_Å": 0.68}, {"state": "the leaving gas", "is": "a molecule of C₂H₆", "lengths_Å": {"H106–C98": 1.09}, "bonded_neighbours_Å": {"C98": "H103 1.09, H104 1.09, H106 1.09, C99 1.52", "H106": "C98 1.09"}, "bader_charges_e": {"C98": 0.14, "H106": -0.01}, "homo_lumo_gap_eV": {"r²SCAN+rVV10": 8.34, "HSE06-D3(BJ)": 8.76}}]}, "structures": {"about": "Positions in Å of the reacting groups and the atoms that hold them, with the vacuum along +z. The slab is periodic in its plane, so two bonded atoms may be printed a cell apart. The minima and saddles are r²SCAN+rVV10's.", "the surface before the step": "N7 4.48 4.34 13.50; Al10 6.36 5.04 13.65; N12 6.23 6.86 13.45; N24 7.14 4.39 12.00; C98 7.09 4.51 15.41; C99 7.95 5.58 16.07; H100 8.28 5.31 17.08; H101 8.86 5.76 15.48; H102 7.42 6.54 16.15; H103 6.25 4.26 16.07; H104 7.66 3.57 15.33", "the surface after the step": "N7 4.48 4.35 13.50; Al10 6.35 5.04 13.64; N12 6.24 6.86 13.46; N24 7.14 4.39 12.00; H105 6.93 4.48 15.01"}, "run_times": ["relaxations with the learned potential PET-MAD and D3(BJ) (104 atoms): 82 s on 8 vCPUs (AMD EPYC).", "search for the step's paths with the learned potential PET-MAD and D3(BJ), 2 runs (106 atoms): 585 to 2,226 s each on 16 vCPUs (AMD EPYC, Intel Xeon).", "r²SCAN+rVV10 relaxation in VASP, with the learned potential PET-MAD choosing the steps, 4 runs (98 to 106 atoms): 236 to 398 s each on 32 vCPUs (AMD EPYC).", "r²SCAN+rVV10 single point in VASP, after a rough start in RPBE, 5 runs (98 to 106 atoms): 214 to 886 s each on 32 vCPUs (AMD EPYC, Intel Xeon).", "r²SCAN+rVV10 relaxation of a molecule in VASP, with the learned potential PET-MAD choosing the steps, 2 runs (2 to 8 atoms): 67 to 89 s each on 8 vCPUs (AMD EPYC, Intel Xeon).", "r²SCAN+rVV10 single point of a molecule in VASP, after a rough start in RPBE, 2 runs (2 to 8 atoms): 107 to 138 s each on 8 vCPUs (AMD EPYC, Intel Xeon).", "r²SCAN+rVV10 search for saddles and their ends in VASP, with the learned potential PET-MAD choosing the steps, 2 runs (106 atoms): 13,602 to 15,921 s each on 32 vCPUs (AMD EPYC).", "r²SCAN+rVV10 relaxation in VASP, by a preconditioned L-BFGS (106 atoms): 502 s on 32 vCPUs (Intel Xeon).", "search for the lowest product with the learned potential PET-MAD and D3(BJ) (106 atoms): 128 s on 16 vCPUs (Intel Xeon).", "rev-vdW-DF2 single point of a molecule in VASP, after a rough start in RPBE, 2 runs (2 to 8 atoms): 34 to 52 s each on 8 vCPUs (AMD EPYC).", "RPBE single point of a molecule in VASP, after a rough start in RPBE, 2 runs (2 to 8 atoms): 19 to 22 s each on 8 vCPUs (AMD EPYC, Intel Xeon).", "HSE06-D3(BJ) single point of a molecule in VASP, after a rough start in RPBE, 2 runs (2 to 8 atoms): 26 to 38 s each on 8 vCPUs (AMD EPYC).", "rev-vdW-DF2 single point in VASP, after a rough start in RPBE, 3 runs (98 to 106 atoms): 240 to 321 s each on 16 vCPUs (AMD EPYC, Intel Xeon).", "RPBE single point in VASP, after a rough start in RPBE, 3 runs (98 to 106 atoms): 183 to 185 s each on 16 vCPUs (AMD EPYC, Intel Xeon).", "HSE06-D3(BJ) single point in VASP, after a rough start in RPBE, 3 runs (98 to 106 atoms): 766 to 916 s each on 32 vCPUs (AMD EPYC, Intel Xeon).", "r²SCAN+rVV10 force constants by finite differences in VASP, 3 runs (98 to 106 atoms): 2,638 to 6,596 s each on 32 vCPUs (AMD EPYC).", "r²SCAN+rVV10 force constants by finite differences in VASP, 2 runs (2 to 8 atoms): 358 to 1,394 s each on 8 vCPUs (AMD EPYC, Intel Xeon)."]}